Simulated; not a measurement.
{"material": "Fm-3m VN(100) on Fddd TiSi₂(111)", "family": "joints between two conductors", "design": {"substrate": "TiSi2", "film": "VN", "fit": 1}, "method": "One abrupt interface between two stoichiometric slabs in vacuum, at 0 K, with the film strained to the substrate. Each crystal was relaxed beforehand in r²SCAN+rVV10 in VASP. The learned potential PET-MAD ranked its faces and endings, and with D3 chose the arrangement, and but for a ferromagnet set the film's thinning and inner displacements and each slab's far face, which DFT holds as they are. r²SCAN+rVV10 in our DFT code (PAW, 480 eV, dipole correction) relaxed up to 6 Å on each side of the interface, and the same atoms of each slab alone, for up to three pairs of endings. The values are those of the pair with the highest work of separation less what its two cuts cost in the potential.", "check_against_measurements": {"summary": "The works were compared with published values for 30 pairs. The 6 pairs of solid elements, whose values rest on estimated surface energies, were 0.27 J/m² off (root mean square), but the 24 of a metal on a carbide, nitride or boride, mostly measured as liquid drops and then raised by 28% (the median by which the solid metals' calculated surface energies exceed their liquids' measured surface tensions), were 1.3 J/m² too high on average, and their differences hardly beat predicting none (1.15 against 1.26 J/m²). The work functions of 41 faces, nearly all of elements, were 0.31 eV off, and 0.11 eV too low on average. Works between other compounds, and the distance, are unchecked. About a fifth of the library was added after this comparison: most of its magnets, ordered alloys and semimetals, every crystal of over 24 atoms, and those with Pr, Nd or a noble gas.", "properties": {"work of separation": {"bar": "missed, with an error in a change of 1.18 J/m², against a bar of 0.45 and 1.44 for predicting no change", "least_change_taken_as_resolved": "1.45 J/m²"}, "contact potential": {"bar": "missed, with an error in a change of 0.41 eV, against a bar of 0.30 and 0.82 for predicting no change", "least_change_taken_as_resolved": "0.45 eV"}}}, "warnings": ["Nothing tests whether the two crystals would react, or whether this interface could be grown. Other faces, endings or oxygen contents can give very different values."], "caution": "Some of these results are doubtful; see the notes after them.", "substrate": {"formula": "TiSi2", "space_group": "Fddd", "lattice_lengths_A": [4.777, 8.226, 8.508], "face": "(111)", "cells_in_the_ending": 1, "outer_planes_before_relaxing": "Si, Si at 0.9 Å, Ti at 1.3 Å, Ti at 2.2 Å", "bare_work_function_eV": 4.57}, "film": {"formula": "VN", "space_group": "Fm-3m", "lattice_lengths_A": [4.099, 4.099, 4.099], "face": "(100)", "cells_in_the_ending": 1, "outer_planes_before_relaxing": "VN, VN at 2.0 Å", "bare_work_function_eV": 3.69}, "fit": "8 cells of VN(100) on 3 of TiSi₂(111), with [01-1] along [01-1], in 67.5 Å² and 168 atoms; the film is strained by +2.5% and −2.0% in the plane and +0.1% along its normal", "values": {"work_of_separation_J_per_m2": 1.25, "shortest_distance_across_A": 1.78, "contact_potential_eV": -0.88}, "standard_errors": {}, "definitions": {"work_of_separation_J_per_m2": "The energy to part the interface into two relaxed slabs, with the film still strained.", "shortest_distance_across_A": "The shortest distance between an atom of the substrate and one of the film.", "contact_potential_eV": "The film's work function less the substrate's, on the bare faces that join."}, "search": ["the learned potential PET-MAD, with D3's dispersion, relaxed 32 placings, and has a work of separation of 1.60 J/m² for this one", "TiSi₂ ends, before relaxing and in one cell of its face, in Si, Si at 0.9 Å, Ti at 1.3 Å, Ti at 2.2 Å", "VN ends, before relaxing and in one cell of its face, in VN, VN at 2.0 Å"], "other_endings": [], "bonding": "shortest distance across 1.78 Å (N–Si, the film's atom first); contacts within 1.17 times their covalent radii and 0.7 Å of both atoms' shortest: N–Si 4.4 per nm² at 1.78–1.87 Å, V–Si 7.4 per nm² at 2.50–3.08 Å, N–Ti 1.5 per nm² at 2.69 Å, V–Ti 4.4 per nm² at 3.08–3.24 Å", "structure": {"cell_A": [[-3.557, 4.729, 0.0], [-10.712, -4.729, 0.0], [0.0, 0.0, 40.32]], "symbols": "Si Si Ti Ti Si Si Si Si Ti Ti Si Si Si Si Ti Ti Si Si Si Si Ti Ti Si Si Si Si Ti Ti Si Si Si Si Ti Ti Si Si Si Si Ti Ti Si Si Si Si Ti Ti Si Si Si Si Ti Ti Si Si Si Si Ti Ti Si Si Si Si Ti Ti Si Si Si Si Ti Ti Si Si V N V N V N V N V N V N V N V N V N V N V N V N V N V N V N V N V N V N V N V N V N V N V N V N V N V N V N V N V N V N V N V N V N V N V N V N V N V N V N V N V N V N V N V N V N V N V N V N", "substrate_atoms": 72, "positions_from_the_learned_potential_A": [[-7.12, -0.76, 7.2], [-4.62, 2.03, 7.78], [-4.69, -0.42, 8.12], [-7.08, 1.54, 8.92], [-2.27, -0.97, 9.54], [-4.67, 0.94, 10.27], [-4.74, -1.56, 10.54], [-7.14, 0.41, 11.51], [-5.88, 2.58, 11.82], [-4.71, -0.22, 12.73], [-8.25, 1.99, 13.05], [-2.32, -0.83, 13.98], [-5.94, 1.4, 14.26], [-4.76, -1.41, 15.19], [-8.29, 0.79, 15.52], [-5.91, 2.72, 16.43], [-5.87, 0.17, 16.71], [-8.25, 2.18, 17.68], [-3.57, -0.35, 17.97], [-5.92, 1.53, 18.69], [-4.76, 3.71, 19.24], [-8.34, 0.89, 20.07], [-3.61, -1.59, 20.32], [-5.94, 1.19, 21.05], [-2.36, -0.76, 7.2], [-10.58, -2.7, 7.78], [-3.5, 4.31, 8.12], [-2.32, 1.54, 8.92], [-11.79, -0.97, 9.54], [-10.62, -3.79, 10.27], [-3.54, 3.17, 10.54], [-2.38, 0.41, 11.51], [-11.84, -2.15, 11.82], [-3.52, 4.51, 12.73], [-3.49, 1.99, 13.05], [-11.83, -0.83, 13.98], [-1.18, 1.4, 14.26], [-3.56, 3.32, 15.19], [-3.54, 0.79, 15.52], [-11.88, -2.02, 16.45], [-1.12, 0.17, 16.74], [-3.48, 2.13, 17.71], [-13.12, -0.31, 17.98], [-1.16, 1.46, 18.84], [-10.72, -0.97, 19.14], [-3.48, 0.88, 20.22], [-2.41, 3.11, 20.16], [-11.05, -2.33, 21.15], [-11.87, -0.76, 7.2], [-9.38, 2.03, 7.78], [-9.45, -0.42, 8.12], [-8.28, -3.19, 8.92], [-7.03, -0.97, 9.54], [-9.42, 0.94, 10.27], [-9.49, -1.56, 10.54], [-11.9, 0.41, 11.51], [-7.08, -2.15, 11.82], [-9.47, -0.22, 12.73], [-9.45, -2.74, 13.05], [-7.07, -0.83, 13.98], [-10.69, 1.4, 14.26], [-9.51, -1.41, 15.19], [-9.49, -3.94, 15.52], [-7.12, -2.01, 16.43], [-10.65, 0.17, 16.69], [-9.46, -2.56, 17.65], [-8.36, -0.3, 17.86], [-10.65, 1.51, 18.72], [-5.96, -0.96, 19.32], [-9.28, -3.93, 20.5], [-8.47, -1.6, 20.07], [-6.8, -2.79, 21.14], [-11.03, -1.82, 32.87], [-10.8, 0.25, 33.12], [-9.03, -2.12, 31.07], [-11.03, -1.83, 30.96], [-11.03, -1.83, 28.93], [-9.03, -2.12, 28.93], [-9.0, -2.44, 27.01], [-10.97, -1.98, 26.88], [-10.89, -1.85, 24.8], [-8.97, -2.33, 24.9], [-8.91, -2.18, 22.93], [-10.99, -1.99, 22.86], [-12.81, 0.54, 32.87], [-9.02, -2.12, 33.12], [-10.8, 0.24, 31.07], [-12.81, 0.54, 30.96], [-12.81, 0.54, 28.93], [-10.8, 0.24, 28.93], [-10.72, 0.05, 26.97], [-12.73, 0.3, 26.84], [-12.8, 0.22, 24.67], [-10.74, 0.14, 24.84], [-10.59, -0.0, 22.88], [-12.73, 0.39, 22.67], [-4.33, 3.5, 32.87], [-11.25, -3.89, 33.12], [-13.04, -1.53, 31.07], [-4.33, 3.49, 30.96], [-4.33, 3.5, 28.93], [-13.04, -1.53, 28.93], [-2.29, 2.89, 27.0], [-4.25, 3.35, 26.87], [-4.2, 3.4, 24.76], [-12.94, -1.76, 24.84], [-2.44, 3.06, 22.8], [-4.34, 3.28, 22.73], [-2.55, 1.13, 32.87], [-13.03, -1.53, 33.12], [-11.26, -3.9, 31.07], [-2.55, 1.13, 30.96], [-2.55, 1.13, 28.93], [-11.26, -3.89, 28.93], [-11.11, -4.04, 26.98], [-2.44, 0.9, 26.85], [-2.49, 0.87, 24.72], [-11.17, -4.03, 24.81], [-0.54, 0.49, 22.84], [-2.5, 0.94, 22.61], [-6.56, 1.72, 32.87], [-2.78, -0.94, 33.12], [-4.56, 1.42, 31.07], [-6.56, 1.72, 30.96], [-6.57, 1.72, 28.93], [-4.56, 1.43, 28.93], [-4.39, 1.29, 26.99], [-6.46, 1.49, 26.9], [-6.57, 1.45, 24.81], [-4.48, 1.3, 24.93], [-4.37, 1.18, 22.98], [-6.4, 1.48, 22.85], [-4.79, -0.64, 32.87], [-4.55, 1.43, 33.12], [-2.78, -0.94, 31.07], [-4.78, -0.64, 30.96], [-4.79, -0.64, 28.93], [-2.78, -0.94, 28.93], [-6.28, 3.48, 27.01], [-4.69, -0.81, 26.91], [-4.56, -0.68, 24.85], [-6.23, 3.55, 24.88], [-2.69, -1.01, 22.85], [-4.72, -0.88, 22.97], [-8.8, -0.05, 32.87], [-8.57, 2.02, 33.12], [-6.79, -0.35, 31.07], [-8.8, -0.05, 30.96], [-8.8, -0.05, 28.93], [-6.79, -0.35, 28.93], [-6.67, -0.64, 27.02], [-8.72, -0.25, 26.87], [-8.72, -0.22, 24.78], [-6.68, -0.52, 24.93], [-6.78, -0.56, 22.94], [-8.67, -0.23, 22.65], [-7.02, -2.42, 32.87], [-6.79, -0.34, 33.12], [-8.57, 2.01, 31.07], [-7.02, -2.42, 30.96], [-7.02, -2.42, 28.93], [-8.57, 2.02, 28.93], [-8.45, 1.81, 27.0], [-6.95, -2.62, 26.9], [-7.03, -2.46, 24.84], [-8.52, 1.86, 24.93], [-8.37, 1.69, 23.0], [-6.88, -2.6, 22.91]], "relaxed_positions_A": [[-7.12, -0.76, 7.2], [-4.62, 2.03, 7.78], [-4.69, -0.42, 8.12], [-7.08, 1.54, 8.92], [-2.27, -0.97, 9.54], [-4.67, 0.94, 10.27], [-4.74, -1.56, 10.54], [-7.14, 0.41, 11.51], [-5.88, 2.58, 11.82], [-4.71, -0.22, 12.73], [-8.25, 1.99, 13.05], [-2.32, -0.83, 13.98], [-5.94, 1.4, 14.26], [-4.76, -1.41, 15.19], [-8.29, 0.79, 15.52], [-5.92, 2.72, 16.44], [-5.9, 0.17, 16.73], [-8.27, 2.15, 17.69], [-3.58, -0.36, 17.99], [-5.92, 1.5, 18.8], [-4.77, 3.71, 19.27], [-8.31, 0.88, 20.04], [-3.55, -1.65, 20.4], [-6.02, 1.09, 21.21], [-2.36, -0.76, 7.2], [-10.58, -2.7, 7.78], [-3.5, 4.31, 8.12], [-2.32, 1.54, 8.92], [-11.79, -0.97, 9.54], [-10.62, -3.79, 10.27], [-3.54, 3.17, 10.54], [-2.38, 0.41, 11.51], [-11.84, -2.15, 11.82], [-3.52, 4.51, 12.73], [-3.49, 1.99, 13.05], [-11.83, -0.83, 13.98], [-1.18, 1.4, 14.26], [-3.56, 3.32, 15.19], [-3.54, 0.79, 15.52], [-11.9, -2.02, 16.47], [-1.13, 0.17, 16.74], [-3.53, 2.14, 17.7], [-13.11, -0.33, 17.98], [-1.19, 1.48, 18.87], [-10.72, -0.96, 19.37], [-3.58, 0.84, 20.27], [-2.47, 3.1, 20.31], [-11.38, -2.69, 21.3], [-11.87, -0.76, 7.2], [-9.38, 2.03, 7.78], [-9.45, -0.42, 8.12], [-8.28, -3.19, 8.92], [-7.03, -0.97, 9.54], [-9.42, 0.94, 10.27], [-9.49, -1.56, 10.54], [-11.9, 0.41, 11.51], [-7.08, -2.15, 11.82], [-9.47, -0.22, 12.73], [-9.45, -2.74, 13.05], [-7.07, -0.83, 13.98], [-10.69, 1.4, 14.26], [-9.51, -1.41, 15.19], [-9.49, -3.94, 15.52], [-7.14, -2.02, 16.43], [-10.66, 0.17, 16.72], [-9.5, -2.56, 17.71], [-8.33, -0.38, 17.93], [-10.7, 1.53, 18.74], [-5.95, -1.01, 19.35], [-9.46, -3.87, 20.29], [-8.36, -1.59, 20.36], [-6.93, -3.36, 21.16], [-11.18, -2.32, 33.13], [-10.95, -0.25, 33.37], [-9.18, -2.62, 31.32], [-11.18, -2.33, 31.22], [-11.18, -2.32, 29.18], [-9.18, -2.62, 29.18], [-9.21, -2.75, 27.22], [-11.19, -2.32, 27.14], [-11.18, -2.19, 25.03], [-9.22, -2.66, 25.12], [-9.04, -2.48, 23.15], [-11.19, -2.33, 23.03], [-12.96, 0.04, 33.13], [-9.17, -2.62, 33.37], [-10.96, -0.26, 31.32], [-12.96, 0.04, 31.22], [-12.96, 0.04, 29.18], [-10.96, -0.25, 29.18], [-11.05, -0.1, 27.23], [-12.96, -0.06, 27.1], [-12.99, -0.11, 24.94], [-10.96, -0.18, 25.14], [-11.07, -0.33, 23.19], [-12.98, 0.11, 22.87], [-4.48, 3.0, 33.13], [-11.4, -4.39, 33.37], [-13.19, -2.03, 31.32], [-4.48, 2.99, 31.22], [-4.48, 3.0, 29.18], [-13.19, -2.03, 29.18], [-2.55, 2.45, 27.24], [-4.48, 3.01, 27.14], [-4.38, 3.01, 25.03], [-13.16, -2.14, 25.15], [-2.55, 2.82, 23.16], [-4.5, 2.9, 23.0], [-2.7, 0.63, 33.13], [-13.18, -2.03, 33.37], [-11.41, -4.4, 31.32], [-2.7, 0.63, 31.22], [-2.7, 0.63, 29.18], [-11.41, -4.39, 29.18], [-11.29, -4.38, 27.22], [-2.62, 0.46, 27.1], [-2.7, 0.41, 24.99], [-11.39, -4.38, 25.05], [-0.7, 0.13, 23.09], [-2.63, 0.64, 22.93], [-6.71, 1.22, 33.13], [-2.93, -1.43, 33.37], [-4.71, 0.92, 31.32], [-6.71, 1.22, 31.22], [-6.72, 1.22, 29.18], [-4.71, 0.93, 29.18], [-4.5, 1.0, 27.22], [-6.65, 1.18, 27.11], [-6.76, 1.11, 24.98], [-4.69, 0.91, 25.16], [-4.53, 0.74, 23.19], [-6.65, 1.15, 22.97], [-4.94, -1.14, 33.13], [-4.7, 0.93, 33.37], [-2.93, -1.44, 31.32], [-4.94, -1.14, 31.22], [-4.94, -1.14, 29.18], [-2.93, -1.44, 29.18], [-6.56, 3.12, 27.19], [-4.97, -1.13, 27.16], [-4.81, -1.13, 25.12], [-6.42, 3.14, 25.12], [-2.9, -1.36, 23.12], [-4.94, -1.17, 23.07], [-8.95, -0.55, 33.13], [-8.72, 1.52, 33.37], [-6.94, -0.85, 31.32], [-8.95, -0.55, 31.22], [-8.95, -0.55, 29.18], [-6.94, -0.85, 29.18], [-7.05, -0.7, 27.23], [-9.02, -0.57, 27.15], [-8.97, -0.59, 25.05], [-6.92, -0.85, 25.1], [-7.14, -0.96, 23.12], [-9.04, -0.46, 23.04], [-7.17, -2.91, 33.13], [-6.94, -0.84, 33.37], [-8.72, 1.52, 31.32], [-7.17, -2.92, 31.22], [-7.17, -2.91, 29.18], [-8.72, 1.52, 29.18], [-8.66, 1.51, 27.21], [-7.16, -2.85, 27.13], [-7.23, -2.78, 25.0], [-8.74, 1.51, 25.14], [-8.61, 1.62, 23.19], [-7.1, -2.99, 22.97]], "largest_force_eV_per_A": 0.051}, "notes_on_the_results": {"warnings": ["The interface has rearranged, moving an atom of Si in TiSi₂ by 1.8 Å. The work includes that, and another search could end elsewhere."]}, "run_times": ["structure search with the learned potential PET-MAD and D3 (168 atoms): 398 s on 16 vCPUs (AMD EPYC).", "r²SCAN+rVV10 relaxation of a slab in our DFT code, 4 runs (72 to 168 atoms): 71 to 1,336 s each on 16 vCPUs (AMD EPYC, Intel Xeon).", "r²SCAN+rVV10 single point of a slab in our DFT code (168 atoms): 191 s on 60 vCPUs (AMD EPYC).", "r²SCAN+rVV10 single point of a slab in our DFT code, 2 runs (72 to 96 atoms): 50 to 117 s each on 16 vCPUs (AMD EPYC)."]}